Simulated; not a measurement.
{"formula": "Mg2Ir12P7", "space_group": "P-6", "property": "Mössbauer parameters", "of": {"nucleus": "193Ir"}, "method": {"name": "r²SCAN", "program": "dft", "known_error": "These runs use's own PAW data, which differ from the ground state's."}, "notes": ["Spin–orbit coupling is left out, which can move the gradients at and beside Ir. In our tests it moved some heavy elements' by next to nothing, and Bi's in Bi₂Se₃ by over half."], "values": {"sites": {"Ir1": {"isomer_shift_mm_per_s": -0.56, "quadrupole_splitting_mm_per_s": -2.0, "Vzz_1e21_V_per_m2": -12.5, "asymmetry": 0.51, "Vzz_axis": "at right angles to c"}, "Ir2": {"isomer_shift_mm_per_s": -0.84, "quadrupole_splitting_mm_per_s": -0.63, "Vzz_1e21_V_per_m2": -3.84, "asymmetry": 0.6, "Vzz_axis": "at right angles to c"}, "Ir3": {"isomer_shift_mm_per_s": -0.49, "quadrupole_splitting_mm_per_s": -2.18, "Vzz_1e21_V_per_m2": -13.9, "asymmetry": 0.35, "Vzz_axis": "at right angles to c"}, "Ir4": {"isomer_shift_mm_per_s": -1.45, "quadrupole_splitting_mm_per_s": 1.23, "Vzz_1e21_V_per_m2": 7.9, "asymmetry": 0.19, "Vzz_axis": "along c"}}, "mean_isomer_shift_mm_per_s": -0.83}, "structure": {"cell": {"a": 9.639, "c": 3.764}, "sites": [["Mg", "1a", 0, 0, 0], ["Mg", "1d", "1/3", "2/3", 0.5], ["Ir", "3j", 0.1281, 0.4073, 0], ["Ir", "3j", 0.4006, 0.2236, 0], ["Ir", "3k", 0.0491, 0.7934, 0.5], ["Ir", "3k", 0.5082, 0.0607, 0.5], ["P", "1e", "2/3", "1/3", 0], ["P", "3j", 0.077, 0.6157, 0], ["P", "3k", 0.2573, 0.0472, 0.5]], "relaxed_in": "r²SCAN", "starting_structure": "a guess, made by putting other elements into another crystal's structure, and relaxing or resizing it with learned potentials"}, "ground_state": {"method": "r²SCAN", "program": "dft", "energy_above_hull_meV_per_atom": 54, "magnetic_order": "none"}, "notes_on_the_results": {"notes": ["The parameters are for atoms at rest. Velocities are for the γ ray of 73 keV. The splitting has the sign of eQVzz, for the ground level's tabulated quadrupole moment Q of +751 mb (Stone, IAEA, INDC(NDS)-0833, 2021). A site's number counts its element's sites in the structure's order.", "By Löwdin's projections in the DFT code, Ir1's d orbitals hold 8.17 electrons, and dxy + dx²−y² − (dxz + dyz)/2 − dz² is +0.20, with z along the axis of Vzz; Ir3's d orbitals hold 8.18 electrons, and dxy + dx²−y² − (dxz + dyz)/2 − dz² is +0.20, with z along the axis of Vzz; Ir4's d orbitals hold 8.13 electrons, and dxy + dx²−y² − (dxz + dyz)/2 − dz² is +0.10, with z along the axis of Vzz. These counts move charge from anions to cations, so they compare only between sites with like neighbours, and to about 0.03 electron. A positive imbalance makes Vzz more positive, but uneven p orbitals, which aren't counted, often outweigh it.", "The isomer shift is against Ir metal, from the density at the nucleus by a straight line that is fitted to the measured shifts of 7 sites. So few sites make the known error itself unsure, and five of them are complex ions, which we calculated in salts of our own choice."]}, "run_times": {"this_property": ["r²SCAN single point with electric field gradients (21 atoms, 833 k-points): 2.0 min on 4 vCPUs (Intel Xeon).", "r²SCAN single point with electric field gradients on a coarser k-mesh as a check (21 atoms, 325 k-points): 34 s on 4 vCPUs (Intel Xeon).", "r²SCAN single point (21 atoms, 325 k-points): 23 s on 16 vCPUs (Intel Xeon).", "Together these used 16 vCPU-minutes."]}}